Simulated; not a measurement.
{"formula": "Yb2FeSbO7", "space_group": "Imma", "property": "Mössbauer parameters", "of": {"nucleus": "57Fe"}, "method": {"name": "r²SCAN", "program": "dft"}, "notes": ["The parameters are for atoms at rest. Velocities are for the γ ray of 14.41 keV. They are calculated without the U, on the structure and in the magnetic order that r²SCAN+U gave.", "The isomer shift is against α-iron, at room temperature, from the density at the nucleus by a straight line that is fitted to the measured shifts of 37 sites. It puts iron(III) oxides about 0.1 mm/s too high, and high-spin iron(II) salts as much too low. A negative field opposes the moment. The field isn't given as a value for a crystal with a gap, or with O, S, F, Cl or Br, since in high-spin iron(III) salts the functional gives only about 55% of the measured one, and in high-spin iron(II) salts the orbital and dipolar parts, which are left out, can cancel most of it.", "Spin–orbit coupling is left out, which can move the gradients at and beside Yb and Sb. In our tests it moved some heavy elements' by next to nothing, and Bi's in Bi₂Se₃ by over half.", "A range runs over a site's atoms, which the magnetic state makes differ.", "The remaining notes are on the crystal's structure and ground state.", "r²SCAN binds trivalent Yb too weakly, by about 0.6 eV for each Yb atom beyond its usual error, and divalent YbCl₂ by 0.4, in our tests against measurement. It also puts Yb's filled 4f levels too high, which narrows the gap of a compound of divalent Yb or closes it.", "The ground state's two gaps alone don't show whether spin–orbit coupling has inverted the bands.", "Beside the open 4f shell of trivalent Ce, Eu or Yb, the gap in r²SCAN+U usually opens at the 4f levels, and was 4 to 8 times too narrow in our tests on five oxides.", "r²SCAN+U can choose the wrong magnetic order, or give one to a crystal that really has none."], "caution": "Some of these results are doubtful; see the notes after them.", "structure": {"cell": {"a": 7.118, "b": 7.264, "c": 10.134}, "sites": [["Yb", "4a", 0, 0, 0], ["Yb", "4c", 0.25, 0.25, 0.25], ["Fe", "4d", 0.25, 0.25, 0.75], ["Sb", "4b", 0, 0, 0.5], ["O", "4e", 0, 0.25, 0.1271], ["O", "4e", 0, 0.25, 0.4203], ["O", "4e", 0, 0.25, 0.8396], ["O", "16j", 0.2058, 0.0347, 0.626]], "relaxed_in": "r²SCAN+U (U = 2.5 eV on Fe)", "starting_structure": "a calculated one from the Alexandria database"}, "values": {"sites": {"Fe": {"isomer_shift_mm_per_s": {"from": 0.45, "to": 0.5}, "quadrupole_splitting_mm_per_s": null, "contact_hyperfine_field_T": null, "spin_moment_in_atomic_sphere_μB": {"from": 1.08, "to": 1.21}}}}, "ground_state": {"method": "r²SCAN+U", "program": "dft", "energy_above_hull_meV_per_atom": 1, "magnetic_order": "ferrimagnetic", "kind_of_order_is_decided_in_this_method": false}, "notes_on_the_results": {"notes": ["At Fe the quadrupole splitting comes out as 1.34 mm/s in size. That isn't given as a value, since a coarser mesh of k-points changes it by 1.83 mm/s.", "At Fe the calculation gives a contact hyperfine field of −7.3 to −6.5 T.", "By the DFT code in r²SCAN the crystal is a metal, with moments of up to 1.46 μB, so these values are of another state than the DFT code's in r²SCAN+U.", "The remaining notes are on the crystal's structure and ground state.", "The magnetic order is undecided, since the lowest states are too close to rank with confidence.", "The electrons with a U may settle in several states, and this is the lowest that a search found in this cell."]}, "run_times": {"this_property": ["r²SCAN single point (22 atoms, 48 k-points, spin-polarised): 8.3 min on 16 vCPUs (Intel Xeon).", "r²SCAN single point (22 atoms, 7×7×7 k-mesh, spin-polarised): 19 min on 32 vCPUs (Intel Xeon).", "r²SCAN single point, with its SCF unconverged (22 atoms, 7×7×7 k-mesh, spin-polarised): 7.9 min on 16 vCPUs (Intel Xeon).", "r²SCAN single point with electric field gradients, with its SCF unconverged, 5 runs (22 atoms, spin-polarised): from 9.2 min (7×7×7 k-mesh) to 45 min (9×9×9 k-mesh) on 16 vCPUs (Intel Xeon), summing to 97 min.", "r²SCAN single point with electric field gradients, 3 runs (22 atoms, spin-polarised): from 21 min to 47 min (both of those: 7×7×7 k-mesh) on 32 vCPUs (Intel Xeon), summing to 1.8 h.", "Together these used 98 vCPU-hours."]}}